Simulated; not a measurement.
{"formula": "Sc4As3Te", "space_group": "Cmmm", "property": "optical response and colour of a metal", "method": {"name": "r²SCAN", "program": "dft", "known_error": "In our tests on 21 metals, its reflectance near 633 nm missed the measured one by 4 percentage points in the median, but by 19 to 28 in copper, TiN and AuAl₂, and in an earlier test by 38 in VN."}, "notes": ["The spectrum is that of independent particles, without local fields or spin–orbit coupling. The free electrons' damping isn't calculated, but taken as 0.1 eV. The transitions between bands are smeared by 0.1 eV, and their lifetimes, which would smooth peaks and dips, are left out.", "A reflectance is a flat surface's at normal incidence, and the colour is that of its mirror reflection in daylight. They and ε are means over polarisations. The film is free-standing and has that mean ε, and the sunlight is AM1.5G. The sphere is far smaller than the wavelength, and a value for a range is a mean over photon energy.", "The lowest plasmon is taken as the first energy at which ε₁ rises through zero with an ε₂ under 2, or under 5 if that zero is sharp. The strongest peak of energy loss can lie far higher. Over 8 eV ε₁ often grazes zero, so the plasmon can be many eV wide, and another zero could have counted. Its energy hasn't been tested against measurement."], "caution": "The crystal's structure or ground state is in some doubt; see the notes after the results.", "structure": {"cell": {"a": 7.914, "b": 11.142, "c": 3.931}, "sites": [["Sc", "4g", 0.2698, 0, 0], ["Sc", "4j", 0, 0.2591, 0.5], ["As", "2c", 0.5, 0, 0.5], ["As", "4e", 0.25, 0.25, 0], ["Te", "2d", 0, 0, 0.5]], "relaxed_in": "r²SCAN", "starting_structure": "a calculated one from the Alexandria database"}, "values": {"unscreened_plasma_energy_of_free_electrons_eV": 3.59, "least_unscreened_plasma_energy_over_polarisations_eV": 3.43, "polarisation_of_plasmon_and_onset": "none, as they are those of the mean ε", "lowest_plasmon_eV": 17.22, "interband_onset_eV": null, "reflectance_percent": {"450 nm": 39, "550 nm": 37, "633 nm": 36, "650 nm": 36}, "permittivity_at_633_nm": {"ε1": 8.8, "ε2": 9.7}, "interband_ε2": {"0.5 eV": 2.5, "0.75 eV": 2.1, "1 eV": 4.3, "1.25 eV": 8.1, "1.5 eV": 9.2, "2 eV": 9.5, "3 eV": 11, "5 eV": 8.8}, "colour_CIELAB": {"L*": 67, "a*": 0, "b*": -2, "C*": 2}, "sunlight_absorbed_by_an_opaque_piece_percent": 61, "daylight_through_a_10_nm_film_percent": 38, "width_of_hyperbolic_range_eV": 0.0, "absorption_of_a_small_sphere_in_water_um2_per_um3": {"400 to 700 nm": 11, "700 to 1350 nm": 6.0}, "mean_interband_ε2_from_800_to_2500_nm": 5.2}, "ground_state": {"method": "r²SCAN", "program": "dft", "energy_above_hull_meV_per_atom": 36, "magnetic_order": "none"}, "notes_on_the_results": {"notes": ["The free electrons' plasma energy is 3.59 eV (3.4 along a, 3.6 along b and 3.8 along c). The mean ε₁ first rises through zero at 0.85 eV, but with an ε₂ of 5.1 that is too damped to count as a plasmon. The lowest zero that is sharp, or has little loss, is the plasmon at 17.22 eV. By axis, the lowest plasmons are: 0.79 eV along a, none under 8 eV (a zero at 0.89 eV is too damped) along b and none under 8 eV (a zero at 0.89 eV is too damped) along c.", "Up to 8 eV, the mean ε₂ of the transitions between bands has a local peak of 12 at 3.5 eV. It is already over 1 at 0.3 eV, the lowest energy that is looked at, so no onset is given. A clear window, in which it stays under 1 just above the plasmon, is looked for only where the plasmon lies under 5 eV.", "Between 0.5 and 5 eV, a small sphere of it in water absorbs with its most prominent peak at 0.80 eV, where its cross-section for each volume is 14 μm² per μm³ and ε is −4.2 + 4.9i for the polarisation that absorbs most. By 5 eV that cross-section has risen further, to 57. The sphere's plasmon needs ε₁ near −3.5 and a small ε₂.", "From 5.76 eV to 6.24 eV, ε₁ is negative for one polarisation and positive for another, and that is the widest of several such stretches. But to count as hyperbolic it has to be larger in size than ε₂ in both, and no such range is 0.05 eV wide. Within that stretch it comes nearest at 5.93 eV, where ε is 0.39 + 6.2i along a, −0.08 + 6.4i along b and −0.40 + 6.2i along c.", "The remaining notes are on the crystal's structure and ground state.", "Another structure of this formula, one built by analogy with a form of Sc₄P₃Te, in space group P6_3/mmc, lies 35 meV per atom below the crystal."]}, "run_times": {"this_property": ["r²SCAN single point with independent-particle optics (8 atoms, 336 k-points, 70 empty bands): 36 min on 4 vCPUs (AMD EPYC)."]}}